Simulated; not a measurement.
{"title": "PH₃(g) → PH₂* + H*, at an atom of a step's edge and a top atom bonded to it (bare Si and bare C) on otherwise H-covered 4H-SiC(000-1) with bilayer steps", "sort": "dissociative adsorption", "process": "epitaxy on 4H-SiC from the vapour, or its doping, pretreatment or contamination", "equation": "PH₃(g) → PH₂* + H*", "surface": "H-covered 4H-SiC(000-1) with bilayer steps: the face that ends in C, with a strip of the top bilayer, four zigzag chains wide, that runs along ⟨11-20⟩ and repeats every eight. The slab is two atomic layers thinner between the strips. The site is at the edge that ends in atoms with one dangling bond each. At the other edge, a top atom of Si is bonded to the lower terrace, and one of C bears two H. The terraces are far narrower than an off-axis wafer's, and only one of the polytype's two sorts of bilayer is on top. Each dangling bond bears H, except at the reacting site. The site is an atom of a step's edge and a top atom bonded to it (Si and C), which are bare. What it costs to uncover a site isn't counted. In the equation, * marks a group on the surface.", "molecules": ["phosphine"], "series": [{"series": "dissociative adsorption, as the site changes (reaction: PH₃(g) → PH₂* + H*; crystal: 4H-SiC; face: (000-1) with bilayer steps; cover of the other sites: H)", "what_changes": "the site", "here": "at an atom of a step's edge and a top atom bonded to it (bare Si and bare C)"}, {"series": "dissociative adsorption, as the reaction changes (crystal: 4H-SiC; face: (000-1) with bilayer steps; cover of the other sites: H; at an atom of a step's edge and a top atom bonded to it (bare Si and bare C))", "what_changes": "the reaction", "here": "PH₃(g) → PH₂* + H*"}, {"series": "dissociative adsorption, as the face changes (reaction: PH₃(g) → PH₂* + H*; crystal: 4H-SiC; cover of the other sites: H; site: an atom of a step's edge and a top atom bonded to it)", "what_changes": "the face", "here": "(000-1) with bilayer steps, at an atom of a step's edge and a top atom bonded to it (bare Si and bare C)"}], "method": {"slab": "The slab has 6 atomic layers, and was built at the bulk's r²SCAN+rVV10 lattice constants. Its lowest two layers are held, as is the underside's ending of H. The top's reconstruction and cover were chosen, and weren't tested against others. For this record DFT relaxed all but the 96 held atoms of the slab's 230 (Si₈₀C₈₀H₇₀), in a periodic cell of 12.30 by 21.30 Å at 90° (2.62 nm²) that is 22.5 Å high.", "dft": "Plane-wave PAW DFT in our DFT code, with a cutoff of 510 eV (around which the plane waves fade out), the single k-point (0.25, 0.25), Gaussian smearing of 0.02 eV and a dipole correction. Each gas is one molecule in a box, at the same cutoff. Structures were converged on r²SCAN+rVV10's own forces, to 0.03 eV/Å unless a doubt says otherwise, by our optimiser, in which a learned potential only chooses the next point. Each energy is then a single point with a search for lower electronic states, magnetic ones included. The values in HSE06-D3(BJ), rev-vdW-DF2, RPBE and ωB97M-V are such single points on r²SCAN+rVV10's structures, and not those methods' own minima or saddles. RPBE has no dispersion term, so can put a state that dispersion binds, as it does a large adsorbed molecule, far too high.", "search": "Paths were searched with the potential PET-MAD (PET-MAD-S 1.6, learned from r²SCAN without spin), with D3(BJ) added. From 2 choices of reacting atoms it relaxed 100 poses with the bonds half made, tried to climb from 12 of them to saddles, and drove the bonds from 10 other starts, and found 12 paths, repeats included. The choices were of these sorts: PH₂ goes to the Si atom and H to the C atom; PH₂ goes to the C atom and H to the Si atom. 3 of the lowest paths were then tried in DFT. The record gives one that runs downhill from the gas if there is one, and otherwise the lowest, preferring those without side reactions. Each saddle has a negative curvature in DFT, and was followed down on both sides. A lower path, or another reaction altogether, may exist. Any barrier between the gas and the path's start wasn't searched for in DFT.", "zero_point_terms": "They are harmonic, from the vibrations of 14 atoms at and around the reacting bonds, with all the others held. Each is for r²SCAN+rVV10's own states, and needn't suit a method whose value is between others.", "warnings": "The optimiser's points go through the program's interface for dynamics, which can warn of a trajectory's energy whenever the search jumps to an unrelated structure. A real change of electronic state at a given structure shows against its single point, and is then listed as a doubt."}, "known_errors": ["This sort of step missed our check against measurements. Against 3 measured activation energies of hydrides' and HCl's sticking on Si(001) and Ge(001), with zero-point terms added and the lowest of our mechanisms for each, r²SCAN+rVV10 was off by 0.33 eV on average (98% of their mean size), and too low in each. On the same structures the error was 0.26 eV (77%) in HSE06-D3(BJ), 0.21 eV (62%) in rev-vdW-DF2, 0.19 eV (57%) in RPBE. An apparent activation energy of sticking is only a rough measure of the saddle's energy from the gas.", "In 94 random steps of this kind, a second search with two to four times the tries found a path more than 0.1 eV lower, or one with no barrier, in 6, where barriers averaged 1.0 eV. Six slower ones hadn't ended, and neither search can find a mechanism that wasn't among its routes.", "On our structures, mostly of non-metals, VASP's single points repeated 133 of r²SCAN+rVV10's barriers to 0.008 eV on average (1% of their mean size), and 159 reaction energies to 0.012 eV (1%). A finer k-mesh moved such values by under 0.01 eV on average (under 1%), and by 0.17 eV at most.", "Energies are electronic ones, extrapolated to no smearing, with no zero-point, thermal or entropy terms and no spin–orbit coupling. They hold for this slab and coverage, and the slab's size wasn't varied for this case."], "reacting_bonds": {"site_and_mechanism": "PH₂ goes to the Si atom and H to the C atom", "bonds_to_form": ["P231–Si19", "H232–C2"], "bonds_to_break": ["P231–H232"]}, "outcome": "One saddle was found on the path.", "values": [{"quantity": "barrier", "definition": "The energy of the saddle less that of the path's start.", "eV": {"r²SCAN+rVV10": 0.61, "HSE06-D3(BJ)": 0.63, "rev-vdW-DF2": 0.56, "RPBE": 0.55, "ωB97M-V": 0.77}, "agreement": "The slab's 4 methods with dispersion span 0.21 eV, or 34% of r²SCAN+rVV10's value.", "zero_point_term_to_add_eV": {"r²SCAN+rVV10": -0.11}}, {"quantity": "saddle's energy from the gas", "definition": "The energy of the saddle less that of the reactants apart. It's negative where the saddle lies below the gas's level.", "eV": {"r²SCAN+rVV10": -0.22, "HSE06-D3(BJ)": -0.37, "rev-vdW-DF2": -0.16, "RPBE": 0.41, "ωB97M-V": -0.02}, "agreement": "The slab's 4 methods with dispersion agree on the sign, and span 0.35 eV, or 159% of r²SCAN+rVV10's value. RPBE, without dispersion, has the opposite sign to r²SCAN+rVV10.", "zero_point_term_to_add_eV": {"r²SCAN+rVV10": -0.01}}, {"quantity": "reverse barrier", "definition": "The energy of the saddle less that of the path's end.", "eV": {"r²SCAN+rVV10": 2.7, "HSE06-D3(BJ)": 2.75, "rev-vdW-DF2": 2.6, "RPBE": 2.57, "ωB97M-V": 2.96}, "agreement": "The slab's 4 methods with dispersion span 0.36 eV, or 13% of r²SCAN+rVV10's value.", "zero_point_term_to_add_eV": {"r²SCAN+rVV10": -0.15}}, {"quantity": "adsorption energy", "definition": "The energy of the path's start less that of the reactants apart. It's negative where the gas binds. In that state Si19–P231 formed already, though none of the step's bonds has parted. Only places near the reacting sites were searched.", "eV": {"r²SCAN+rVV10": -0.83, "HSE06-D3(BJ)": -1.0, "rev-vdW-DF2": -0.73, "RPBE": -0.13, "ωB97M-V": -0.79}, "agreement": "The slab's 4 methods with dispersion agree on the sign, and span 0.27 eV, or 33% of r²SCAN+rVV10's value. RPBE, without dispersion, has the same sign as r²SCAN+rVV10.", "zero_point_term_to_add_eV": {"r²SCAN+rVV10": 0.1}}, {"quantity": "reaction energy", "definition": "The energy of the path's end less that of the reactants apart. It's negative where the step releases energy. The product is the minimum in which this path ends, and may not be the lowest.", "eV": {"r²SCAN+rVV10": -2.92, "HSE06-D3(BJ)": -3.12, "rev-vdW-DF2": -2.76, "RPBE": -2.16, "ωB97M-V": -2.98}, "agreement": "The slab's 4 methods with dispersion agree on the sign, and span 0.36 eV, or 12% of r²SCAN+rVV10's value. RPBE, without dispersion, has the same sign as r²SCAN+rVV10.", "zero_point_term_to_add_eV": {"r²SCAN+rVV10": 0.14}}, {"quantity": "reaction energy to the lowest product found", "definition": "The same equation's energy, to the lowest product of a separate search over sites and conformers, which a learned potential proposed and DFT relaxed. No path to that product was calculated. This case's series take this value. Its route or site, before it relaxed: PH₂ goes to the Si atom and H to the C atom. In it C2 is bonded to H232, Si19, Si18 and Si22; Si19 is bonded to C2, C3, C47 and P231; P231 is bonded to H233, H234 and Si19; H232 is bonded to C2.", "eV": {"r²SCAN+rVV10": -3.0, "HSE06-D3(BJ)": -3.21, "rev-vdW-DF2": -2.84, "RPBE": -2.23, "ωB97M-V": -3.08}, "agreement": "The slab's 4 methods with dispersion agree on the sign, and span 0.37 eV, or 12% of r²SCAN+rVV10's value. RPBE, without dispersion, has the same sign as r²SCAN+rVV10."}], "rate_constants": {"about": "log₁₀ of rates in s⁻¹ over one saddle at one site, by harmonic transition-state theory. Each takes its method's energies, and r²SCAN+rVV10's quantum vibrations of the atoms that the zero-point terms cover, with those under 50 cm⁻¹ raised to that. The spread is that of the methods with dispersion. It isn't the whole error, since tunnelling, other paths, anharmonic motion and the other atoms' entropy are left out. None is given where a barrier is too low for the theory, or from a molecule that the method binds by under 3kT. They haven't been checked against measurements, and aren't rates of growth or etching.", "tables": [{"of": "From the gas over the saddle. It's for a free site and an ideal gas at 1 Torr, and holds while adsorbed molecules mostly desorb again. None is given where they would mostly fill the site.", "rates": [{"celsius": 1100, "log10_per_second": {"r²SCAN+rVV10": 3.5, "HSE06-D3(BJ)": 4.0, "rev-vdW-DF2": 3.3, "RPBE": 1.2, "ωB97M-V": 2.8}, "spread_in_decades": 1.2}, {"celsius": 1350, "log10_per_second": {"r²SCAN+rVV10": 3.5, "HSE06-D3(BJ)": 3.9, "rev-vdW-DF2": 3.3, "RPBE": 1.5, "ωB97M-V": 2.9}, "spread_in_decades": 1.0}, {"celsius": 1600, "log10_per_second": {"r²SCAN+rVV10": 3.5, "HSE06-D3(BJ)": 3.9, "rev-vdW-DF2": 3.3, "RPBE": 1.8, "ωB97M-V": 3.0}, "spread_in_decades": 0.9}]}, {"of": "From the path's start over the saddle. The molecule can desorb instead, so this doesn't rank gases by how readily they react.", "rates": [{"celsius": 1100, "log10_per_second": {"r²SCAN+rVV10": 11.3, "HSE06-D3(BJ)": 11.2, "rev-vdW-DF2": 11.5, "RPBE": null, "ωB97M-V": 10.7}, "spread_in_decades": 0.8}, {"celsius": 1350, "log10_per_second": {"r²SCAN+rVV10": 11.6, "HSE06-D3(BJ)": 11.6, "rev-vdW-DF2": 11.8, "RPBE": null, "ωB97M-V": 11.1}, "spread_in_decades": 0.7}, {"celsius": 1600, "log10_per_second": {"r²SCAN+rVV10": 11.9, "HSE06-D3(BJ)": 11.8, "rev-vdW-DF2": 12.0, "RPBE": null, "ωB97M-V": 11.4}, "spread_in_decades": 0.6}]}, {"of": "Backwards from the path's end over the saddle.", "rates": [{"celsius": 1100, "log10_per_second": {"r²SCAN+rVV10": 4.1, "HSE06-D3(BJ)": 3.9, "rev-vdW-DF2": 4.5, "RPBE": 4.6, "ωB97M-V": 3.2}, "spread_in_decades": 1.3}, {"celsius": 1350, "log10_per_second": {"r²SCAN+rVV10": 5.6, "HSE06-D3(BJ)": 5.5, "rev-vdW-DF2": 5.9, "RPBE": 6.0, "ωB97M-V": 4.8}, "spread_in_decades": 1.1}, {"celsius": 1600, "log10_per_second": {"r²SCAN+rVV10": 6.7, "HSE06-D3(BJ)": 6.6, "rev-vdW-DF2": 7.0, "RPBE": 7.1, "ωB97M-V": 6.0}, "spread_in_decades": 1.0}]}]}, "states": {"about": "All of these are r²SCAN+rVV10's, unless a key names another method. An atom's number is its place in the cell, and a bonded neighbour is any atom within about 1.3 times the sum of the covalent radii, which at a saddle can be a mere contact. Energies count from the surface before the step, with any arriving gas far away. An imaginary wavenumber is from DFT's curvature along a direction that the optimiser's model gave, so its size is a lower limit. Stiff vibrations are the harmonic ones above 1300 cm⁻¹, of the atoms around the reacting bonds alone. A slab's gap and edges are those of the whole thin slab at its k-points, surface states and underside included, so they aren't the material's own. Those points omit Γ, so they can overstate even the slab's gap, and serve only to compare states. Where a molecule has no bound empty level, its LUMO is a state of its box. The dipole is the whole cell's, and is positive where its positive end is on top.", "in_order": [{"state": "the surface before the step", "is": "a minimum", "stiff_vibrations_per_cm": [2123, 3046], "bonded_neighbours_Å": {"C2": "Si19 1.74, Si18 1.82, Si22 1.85", "Si19": "C2 1.74, C3 1.83, C47 1.83"}, "bader_charges_e": {"C2": -2.78, "Si19": 2.72}, "gap_eV": {"r²SCAN+rVV10": 2.13, "HSE06-D3(BJ)": 2.8}, "band_edges_from_the_vacuum_eV": {"r²SCAN+rVV10": {"highest_filled": -4.41, "lowest_empty": -2.27}, "HSE06-D3(BJ)": {"highest_filled": -4.8, "lowest_empty": -2.0}}, "dipole_e_Å": 2.28}, {"state": "the arriving gas", "is": "a molecule of PH₃", "lengths_Å": {"P231–H232": 1.42}, "stiff_vibrations_per_cm": [2395, 2403, 2405], "bonded_neighbours_Å": {"P231": "H232 1.42, H233 1.42, H234 1.42", "H232": "P231 1.42"}, "bader_charges_e": {"P231": 1.52, "H232": -0.51}, "homo_lumo_gap_eV": {"r²SCAN+rVV10": 6.77, "HSE06-D3(BJ)": 6.92}}, {"state": "the path's start", "is": "a minimum", "energy_eV": -0.83, "lengths_Å": {"P231–Si19": 2.4, "H232–C2": 3.21, "P231–H232": 1.4}, "stiff_vibrations_per_cm": [2071, 2389, 2474, 2488, 3017], "bonded_neighbours_Å": {"C2": "Si19 1.77, Si18 1.81, Si22 1.84", "Si19": "C2 1.77, C3 1.85, C47 1.86, P231 2.40", "P231": "H232 1.40, H233 1.41, H234 1.42, Si19 2.40", "H232": "P231 1.40"}, "bader_charges_e": {"C2": -2.79, "Si19": 2.8, "P231": 1.5, "H232": -0.49, "sum over the atoms from the gas": 0.02}, "gap_eV": {"r²SCAN+rVV10": 2.9, "HSE06-D3(BJ)": 3.45}, "dipole_e_Å": 2.61}, {"state": "the saddle", "is": "a saddle", "energy_eV": -0.22, "lengths_Å": {"P231–Si19": 2.35, "H232–C2": 1.82, "P231–H232": 1.56}, "angles_deg": {"H232–P231–Si19": 69, "P231–H232–C2": 118}, "imaginary_wavenumber_per_cm": 1023, "stiff_vibrations_per_cm": [1589, 2062, 2412, 2453, 3009], "bonded_neighbours_Å": {"C2": "Si19 1.80, Si18 1.83, Si22 1.84", "Si19": "C2 1.80, C47 1.85, C3 1.86, P231 2.35", "P231": "H233 1.41, H234 1.41, H232 1.56, Si19 2.35", "H232": "P231 1.56"}, "bader_charges_e": {"C2": -2.68, "Si19": 2.78, "P231": 0.83, "H232": 0.06, "sum over the atoms from the gas": -0.1}, "gap_eV": {"r²SCAN+rVV10": 3.15, "HSE06-D3(BJ)": 3.7}, "dipole_e_Å": 2.54}, {"state": "the path's end", "is": "a minimum", "energy_eV": -2.92, "lengths_Å": {"P231–Si19": 2.3, "H232–C2": 1.1, "P231–H232": 3.11}, "stiff_vibrations_per_cm": [2131, 2410, 2421, 3004, 3010], "bonded_neighbours_Å": {"C2": "H232 1.10, Si18 1.87, Si19 1.87, Si22 1.87", "Si19": "C2 1.87, C3 1.87, C47 1.90, P231 2.30", "P231": "H234 1.41, H233 1.42, Si19 2.30", "H232": "C2 1.10"}, "bader_charges_e": {"C2": -2.2, "Si19": 2.71, "P231": 0.45, "H232": 0.02, "sum over the atoms from the gas": -0.57}, "gap_eV": {"r²SCAN+rVV10": 3.28, "HSE06-D3(BJ)": 3.89}, "dipole_e_Å": 2.3}]}, "structures": {"about": "Positions in Å of the reacting groups and the atoms that hold them, with the vacuum along +z. The slab is periodic in its plane, so two bonded atoms may be printed a cell apart. The minima and saddles are r²SCAN+rVV10's.", "the path's start": "C2 4.60 9.73 13.16; C3 7.69 9.75 13.12; Si18 3.11 8.91 12.53; Si19 6.09 9.06 12.49; Si22 4.61 11.47 12.58; C47 6.16 8.86 10.63; P231 6.04 7.05 13.80; H232 4.73 6.68 14.14; H233 6.54 7.43 15.06; H234 6.65 5.78 13.67", "the saddle": "C2 4.61 9.74 13.16; C3 7.69 9.74 13.12; Si18 3.11 8.91 12.53; Si19 6.11 9.01 12.47; Si22 4.60 11.49 12.57; C47 6.16 8.86 10.62; P231 5.86 7.27 14.02; H232 4.99 8.50 14.43; H233 7.00 7.01 14.81; H234 5.30 5.98 13.90", "the path's end": "C2 4.60 9.76 13.12; C3 7.70 9.75 13.13; Si18 3.07 8.88 12.51; Si19 6.15 8.87 12.57; Si22 4.61 11.53 12.51; C47 6.15 8.86 10.67; P231 6.15 7.09 14.02; H232 4.58 9.76 14.22; H233 7.41 6.51 13.70; H234 5.40 6.08 13.37"}, "run_times": ["relaxations with the learned potential PET-MAD and D3(BJ) (230 atoms): 66 s on 8 vCPUs (AMD EPYC).", "search for the step's paths with the learned potential PET-MAD and D3(BJ) (234 atoms): 2,391 s on 16 vCPUs (AMD EPYC).", "r²SCAN+rVV10 relaxation in our DFT code, with the learned potential PET-MAD choosing the steps, 7 runs (230 to 234 atoms): 109 to 522 s each on 16 vCPUs (AMD EPYC, Intel Xeon).", "r²SCAN+rVV10 single point in our DFT code, with a search for lower electronic states, 10 runs (230 to 234 atoms): 131 to 337 s each on 16 vCPUs (AMD EPYC, Intel Xeon).", "r²SCAN+rVV10 relaxation of a molecule in our DFT code, with the learned potential PET-MAD choosing the steps, 2 runs (4 atoms): 12 to 22 s each on 8 vCPUs (AMD EPYC).", "r²SCAN+rVV10 single point of a molecule in our DFT code, with a search for lower electronic states (4 atoms): 16 s on 8 vCPUs (AMD EPYC).", "r²SCAN+rVV10 search for saddles and their ends in our DFT code, with the learned potential PET-MAD choosing the steps (234 atoms): 2,639 s on 16 vCPUs (Intel Xeon).", "search for the lowest product with the learned potential PET-MAD and D3(BJ) (234 atoms): 424 s on 16 vCPUs (AMD EPYC).", "rev-vdW-DF2 single point in our DFT code, with a search for lower electronic states, 2 runs (230 to 234 atoms): 118 to 201 s each on 16 vCPUs (AMD EPYC, AMD EPYC 9755).", "RPBE single point in our DFT code, with a search for lower electronic states, 2 runs (230 to 234 atoms): 88 to 139 s each on 16 vCPUs (AMD EPYC, Intel Xeon Platinum 8488C).", "HSE06-D3(BJ) single point in our DFT code, with a search for lower electronic states (234 atoms): 28 s on one H100.", "ωB97M-V single point in our DFT code, with a search for lower electronic states (234 atoms): 86 s on one H100.", "rev-vdW-DF2 single point of a molecule in our DFT code, with a search for lower electronic states (4 atoms): 9 s on 8 vCPUs (AMD EPYC).", "RPBE single point of a molecule in our DFT code, with a search for lower electronic states (4 atoms): 6 s on 8 vCPUs (AMD EPYC).", "HSE06-D3(BJ) single point of a molecule in our DFT code, with a search for lower electronic states (4 atoms): 10 s on 8 vCPUs (AMD EPYC).", "ωB97M-V single point of a molecule in our DFT code, with a search for lower electronic states (4 atoms): 29 s on 8 vCPUs (AMD EPYC).", "HSE06-D3(BJ) single point in our DFT code, with a search for lower electronic states (230 atoms): 22 s on one H200.", "ωB97M-V single point in our DFT code, with a search for lower electronic states (230 atoms): 77 s on one H200.", "rev-vdW-DF2 single points on 3 structures in our DFT code, with a search for lower electronic states (234 atoms): 327 s on 16 vCPUs (AMD EPYC).", "RPBE single points on 3 structures in our DFT code, with a search for lower electronic states (234 atoms): 236 s on 16 vCPUs (AMD EPYC).", "HSE06-D3(BJ) single points on 3 structures in our DFT code, with a search for lower electronic states (234 atoms): 3,771 s on 16 vCPUs (Intel Xeon).", "a run of our DFT code that needed more memory (234 atoms): 1,934 s on 16 vCPUs (Intel Xeon).", "ωB97M-V single points on 3 structures in our DFT code, with a search for lower electronic states (234 atoms): 10,505 s on 32 vCPUs (AMD EPYC 9755).", "r²SCAN+rVV10 force constants by finite differences in our DFT code, 4 runs (230 to 234 atoms): 762 to 5,114 s each on 16 vCPUs (AMD EPYC, AMD EPYC 9755, Intel Xeon).", "r²SCAN+rVV10 force constants by finite differences in our DFT code (4 atoms): 36 s on 8 vCPUs (AMD EPYC)."]}